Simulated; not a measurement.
{"material": "amorphous La₂O₃", "defect": "interstitial Au", "method": "These results are calculated by density functional theory, in the hybrid HSE06 unless a key names another functional. The film is modelled by 6 periodic cells, with no surface, which were chosen from 9 for a low energy and a wide gap. First the learned potential PET-MAD-S 1.6 quenched them from the melt at about 400 K/ps, with springs to keep hot anions from pairing. r²SCAN then aged each by keeping whichever of over 100 local disturbances lowered it, and r²SCAN+rVV10 relaxed it to zero stress. Plain r²SCAN then relaxed its atoms once more. Each site is a random hollow of a cell. The film only relaxes about the defect, and isn't melted or annealed with it, so an impurity that was there during growth may be bonded otherwise. The search can move the defect by a bond or more, and to another place at each charge. Our plane-wave PAW DFT code relaxed each charge at fixed volume and spin, first in r²SCAN (500 eV) from distorted starts and from the neighbouring charges' structures, and then in HSE06 (450 eV) from the best of those, at Γ. Spin–orbit coupling and zero-point motion are left out. Charged cells have Kumagai and Oba's correction, and vertical levels that of Gake et al., both in our own code, with the film's dielectric constants from perturbation theory in r²SCAN, at Γ in one to three of its cells.", "known_error": "In our tests, mostly on vacancies, H and main-group guests in oxides and nitrides, a site's thermodynamic level in HSE06 moved by 0.05 eV in VASP at the same structures (root mean square), by 0.2 in a cell four times as large, and by 0.2 with 60% more starts, which moved a mean of six sites by 0.1. Most hardly moved, and a few by 1 eV or more. Those starts moved HSE06's vertical levels by 0.4 eV, and formation energies in both HSE06 and r²SCAN by 0.2, apart from two sites in Si₃N₄. Where we compared them, HSE06's gaps of such cells lay from about 1.5 eV under measured ones (SiO₂ and AlN) to about 1 over (Nb₂O₅), so whether a level near an edge is in a real film's gap isn't settled.", "check_against_measurements": "In HSE06, eleven vertical levels in amorphous oxides were 0.9 eV from measured absorption, photoemission and detrapping energies (root mean square), which misses our bar of 0.6, though an absorption also has the attraction that these leave out. The error in a change was 1.2 eV, against 2.1 for predicting none. HSE06's thermodynamic levels in two silicate glasses failed against redox potentials in melts: under 80% of pairs were in order, and changes were worse than predicting none. A melt compensates each charge and these cells don't, and the errors follow the defect's charge, by about 1 eV for each unit.", "definitions": "A level is the Fermi level at which two relaxed charges are equal in energy, whatever barrier lies between them. A vertical level keeps the atoms of its first charge, and has no attraction between electron and hole. Each method's edges are its own highest filled and lowest empty levels of the same cell with nothing added. They can be tail states, and they and the film's own traps can lie on the miscoordinated atoms that a fast quench leaves. U is the level at which a charge gains an electron less that at which it loses one. It is given only at sites where every carrier is on or beside the defect, and the spin on the Au changes in both steps with no bond between anions made or broken, so its mean needn't be the difference of the mean levels. A carrier counts as spread if under about half of it lies in a sphere of 15 atoms' volume. So small a cell can't hold a shallow, hydrogen-like state. A state with no unpaired electron is spin-restricted. Each method has its own state of each charge, which is the lowest that it found, except that one with a spread carrier has to be 0.7 eV lower to count, and one with a carrier trapped elsewhere 0.5 eV. Charges that weren't tried can be lower, as the film itself can trap further carriers. A bond is any contact within 0.45 Å of the covalent radii's sum that no third atom bridges at over 80°. Formation energies have the Fermi level at the method's own valence edge, and exchange atoms with fcc Au. They leave out what the glass itself gained, where undoing the defect shows a gain. If the Au held all the change, its formal valence would be the charge. An atom's spin or share is that in its Voronoi cell.", "charges_tried": ["+3", "+2", "+1", "0", "−1"], "site": "4 of 6", "place_angstrom": [11.5, 8.72, 4.66], "the_host_cells_atoms_by_number_of_bonds_in_r2scan": {"La": {"5": 1, "6": 29, "7": 12}, "O": {"3": 2, "4": 48, "5": 13}}, "structure_before_relaxing_made_from_the_r2scan_host": {"lattice_angstrom": [[11.757, 0.444, 0.135], [0.454, 12.668, -0.64], [0.139, -0.635, 12.331]], "positions_angstrom": {"La1": [8.71, 5.43, 1.19], "La2": [9.55, 11.95, 7.87], "La3": [7.86, 2.36, 2.75], "La4": [1.95, 3.36, 6.98], "La5": [11.93, 8.4, 2.04], "La6": [4.25, 1.99, 0.21], "La7": [7.84, 1.66, 11.31], "La8": [10.74, 0.7, 5.07], "La9": [5.92, 7.7, 11.26], "La10": [7.96, 8.59, 8.49], "La11": [1.58, 0.22, 9.69], "La12": [5.89, 8.88, 5.01], "La13": [4.77, 3.44, 4.09], "La14": [8.48, 4.96, 9.33], "La15": [11.64, 6.86, 7.69], "La16": [9.58, 9.23, 5.08], "La17": [0.75, 4.05, 10.49], "La18": [1.77, 1.39, 3.23], "La19": [6.97, 2.6, 7.31], "La20": [8.02, 5.66, 5.15], "La21": [7.64, 12.29, 4.85], "La22": [10.27, 7.35, 11.23], "La23": [2.16, 4.77, 1.53], "La24": [5.25, -0.96, 9.1], "La25": [11.74, 10.65, 10.45], "La26": [5.3, 6.48, 2.18], "La27": [1.14, 10.42, 6.13], "La28": [3.4, 10.69, 11.77], "La29": [4.45, 4.34, 10.56], "La30": [5.99, 12.09, 1.92], "La31": [3.02, 10.23, 2.89], "La32": [3.41, 8.79, 8.27], "La33": [8.03, 10.83, 11.3], "La34": [2.44, 7.03, 4.78], "La35": [10.4, 11.67, 1.53], "La36": [8.1, 8.89, 1.88], "La37": [10.56, 2.59, 7.92], "La38": [-0.41, 4.47, 4.18], "La39": [3.42, 0.09, 6.18], "La40": [2.16, 7.85, -0.99], "La41": [11.33, 1.46, 12.9], "La42": [5.42, 6.02, 7.64], "O43": [1.22, 5.28, 5.9], "O44": [2.26, 9.37, 10.19], "O45": [12.27, 3.6, 2.28], "O46": [11.42, 0.79, 2.72], "O47": [8.13, 8.54, 11.21], "O48": [9.83, 7.42, 1.35], "O49": [8.14, 11.16, 1.25], "O50": [3.04, 2.19, 5.17], "O51": [7.15, 7.37, 3.6], "O52": [9.23, 4.46, 3.45], "O53": [9.61, 6.99, 8.87], "O54": [2.68, 3.68, -0.59], "O55": [0.21, 11.49, 8.22], "O56": [11.57, 2.82, 5.55], "O57": [4.14, 5.89, 12.44], "O58": [7.67, 10.12, 3.98], "O59": [8.8, 4.18, 7.06], "O60": [11.78, 2.26, 10.63], "O61": [3.45, 11.12, 7.32], "O62": [9.78, 4.99, 11.3], "O63": [6.14, 4.03, 8.84], "O64": [3.19, -0.22, 2.12], "O65": [0.87, 6.11, 3.08], "O66": [4.05, 6.95, 9.64], "O67": [11.14, 9.86, 0.01], "O68": [1.39, 9.01, 4.0], "O69": [4.2, 7.62, 6.37], "O70": [7.09, 7.39, 6.56], "O71": [13.69, 14.31, 7.12], "O72": [5.5, 10.52, 0.1], "O73": [5.76, 9.51, 9.17], "O74": [6.49, 4.34, 2.66], "O75": [6.12, 1.35, 4.09], "O76": [7.22, -0.28, 10.12], "O77": [0.99, 5.61, 12.44], "O78": [6.4, 1.03, 0.96], "O79": [5.87, 2.76, 11.55], "O80": [8.88, 1.02, 6.71], "O81": [3.78, -0.25, 10.81], "O82": [12.29, 7.08, 9.96], "O83": [5.61, 0.5, 7.2], "O84": [6.84, 6.63, 9.42], "O85": [1.34, 8.31, 6.98], "O86": [6.98, 7.05, 0.62], "O87": [3.42, 2.74, 2.22], "O88": [8.81, 0.43, 3.86], "O89": [9.71, -0.54, 12.38], "O90": [10.12, 6.95, 5.48], "O91": [10.69, 11.2, 5.74], "O92": [6.01, 4.39, 5.95], "O93": [0.95, -0.69, 11.87], "O94": [3.63, 5.39, 3.43], "O95": [8.66, 2.35, 9.26], "O96": [4.29, 8.31, 3.43], "O97": [7.96, 10.53, 6.83], "O98": [9.0, 3.03, 0.78], "O99": [5.02, 11.23, 4.12], "O100": [2.27, 9.46, 0.83], "O101": [10.22, 9.7, 2.94], "O102": [9.67, 10.15, 9.38], "O103": [11.62, 4.51, 8.41], "O104": [2.73, 4.11, 9.02], "O105": [1.92, 11.98, 4.32], "Au106": [11.5, 8.72, 4.66]}}, "gap_in_hse06_ev": 4.81, "gap_in_r2scan_ev": 3.78, "levels": [{"charges": "+3/+2", "above_valence_edge_in_hse06_ev": 1.72, "below_conduction_edge_in_hse06_ev": 3.09, "above_valence_edge_in_r2scan_ev": 0.89}, {"charges": "+2/+1", "above_valence_edge_in_hse06_ev": 0.83, "below_conduction_edge_in_hse06_ev": 3.98, "above_valence_edge_in_r2scan_ev": 0.23}, {"charges": "+1/0", "above_valence_edge_in_hse06_ev": 3.56, "below_conduction_edge_in_hse06_ev": 1.25, "above_valence_edge_in_r2scan_ev": 2.71}, {"charges": "0/−1", "above_valence_edge_in_hse06_ev": 1.36, "below_conduction_edge_in_hse06_ev": 3.46, "above_valence_edge_in_r2scan_ev": 0.74}, {"charges": "+3/+1", "above_valence_edge_in_hse06_ev": 1.28, "below_conduction_edge_in_hse06_ev": 3.54, "above_valence_edge_in_r2scan_ev": 0.56}, {"charges": "+1/−1", "above_valence_edge_in_hse06_ev": 2.46, "below_conduction_edge_in_hse06_ev": 2.35, "above_valence_edge_in_r2scan_ev": 1.72}], "vertical_levels": [{"from_charge": "+3", "to_charge": "+2", "above_valence_edge_in_hse06_ev": 3.71, "below_conduction_edge_in_hse06_ev": 1.1}, {"from_charge": "+2", "to_charge": "+3", "above_valence_edge_in_hse06_ev": -0.45, "below_conduction_edge_in_hse06_ev": 5.26, "notes_on_hse06": ["Here it lies within the valence band."]}, {"from_charge": "+2", "to_charge": "+1", "above_valence_edge_in_hse06_ev": 2.0, "below_conduction_edge_in_hse06_ev": 2.81}, {"from_charge": "+1", "to_charge": "+2", "above_valence_edge_in_hse06_ev": -0.15, "below_conduction_edge_in_hse06_ev": 4.97, "notes_on_hse06": ["Here it lies within the valence band."]}, {"from_charge": "0", "to_charge": "+1", "above_valence_edge_in_hse06_ev": 1.39, "below_conduction_edge_in_hse06_ev": 3.42}, {"from_charge": "0", "to_charge": "−1", "above_valence_edge_in_hse06_ev": 3.68, "below_conduction_edge_in_hse06_ev": 1.14}, {"from_charge": "−1", "to_charge": "0", "above_valence_edge_in_hse06_ev": 0.22, "below_conduction_edge_in_hse06_ev": 4.59}], "u_by_charge_in_hse06_ev": {"+2": -0.89, "+1": 2.73, "0": -2.21}, "gained_by_the_glass_itself_in_hse06_ev": 0.09, "gained_by_the_glass_itself_in_r2scan_ev": 0.21, "states_in_hse06": [{"charge": "+3", "unpaired_electrons": 0, "carriers": "on or beside the defect", "lowest_of_the_charges_tried_at_fermi_levels": "below 1.28 eV", "formation_energy_in_r2scan_ev": -0.92, "correction_included_in_hse06_ev": 1.23, "bonds_of_the_added_Au": "O at 1.98, O at 1.99, O at 2.00, O at 2.01 Å", "other_minima": [{"uncorrected_energy_over_this_in_hse06_ev": 0.25, "unpaired_electrons": 0}], "unpaired_electrons_tried_in_either_method": [0, 2], "starts": {"HSE06": 2, "r²SCAN": 19}, "largest_force_ev_per_angstrom": 0.023, "relaxed_positions_of_atoms_that_moved_over_0.15_angstrom": {"La1": [8.94, 5.44, 1.11], "La2": [9.47, 12.2, 7.86], "La3": [7.6, 2.32, 2.54], "La4": [2.5, 3.53, 7.17], "La5": [11.96, 8.45, 1.83], "La7": [7.67, 2.11, 11.07], "La8": [10.38, 0.82, 5.03], "La9": [6.08, 7.66, 11.25], "La11": [1.73, 0.14, 9.81], "La13": [4.6, 3.27, 4.19], "La14": [8.73, 4.96, 9.15], "La15": [11.74, 6.72, 7.85], "La16": [9.4, 9.6, 5.18], "La18": [1.71, 1.18, 3.18], "La19": [6.81, 2.61, 7.47], "La20": [8.06, 5.74, 4.87], "La21": [7.37, 12.45, 4.81], "La24": [5.3, -0.81, 9.09], "La26": [5.44, 6.36, 2.1], "La27": [0.96, 10.48, 6.23], "La28": [3.35, 10.57, 11.86], "La29": [4.52, 4.34, 10.72], "La30": [5.99, 11.87, 1.89], "La31": [2.99, 10.1, 3.0], "La32": [3.78, 8.96, 8.38], "La33": [8.06, 11.01, 11.25], "La34": [2.92, 6.71, 4.78], "La37": [11.07, 2.33, 8.17], "La38": [-0.33, 4.14, 4.24], "La39": [3.22, 0.08, 6.23], "La40": [2.27, 7.8, -1.1], "La42": [5.65, 6.06, 7.62], "O43": [1.46, 5.25, 6.04], "O47": [8.17, 8.66, 11.02], "O48": [9.95, 7.48, 1.24], "O49": [8.13, 11.07, 1.13], "O50": [2.75, 2.08, 5.1], "O52": [9.41, 4.51, 3.37], "O55": [0.18, 11.71, 8.15], "O56": [11.26, 2.75, 5.79], "O57": [4.35, 5.98, 12.37], "O58": [7.57, 10.28, 3.86], "O59": [7.65, 4.69, 6.93], "O61": [3.31, 11.17, 7.4], "O63": [6.44, 3.64, 9.46], "O64": [3.11, -0.49, 2.25], "O65": [0.75, 6.21, 3.27], "O66": [4.25, 7.06, 9.65], "O68": [1.52, 8.67, 4.33], "O70": [7.19, 7.61, 6.43], "O71": [13.98, 14.52, 7.36], "O73": [5.88, 9.62, 9.05], "O74": [6.54, 4.41, 3.23], "O75": [5.88, 1.31, 3.97], "O76": [7.17, 0.05, 10.09], "O77": [1.13, 5.61, 12.5], "O78": [6.31, 0.87, 1.0], "O79": [5.83, 2.96, 12.16], "O80": [8.47, 1.07, 6.61], "O83": [5.37, 0.61, 7.21], "O84": [7.03, 6.59, 9.35], "O85": [-0.34, 8.42, 6.4], "O86": [7.16, 7.02, 0.62], "O87": [3.34, 2.58, 2.25], "O88": [8.56, 0.53, 3.7], "O90": [10.31, 6.62, 5.36], "O91": [10.61, 11.49, 5.69], "O92": [4.73, 4.08, 6.53], "O94": [3.67, 5.25, 3.23], "O95": [8.91, 2.4, 9.06], "O96": [4.33, 8.15, 3.42], "O97": [7.92, 10.75, 6.78], "O98": [8.89, 3.06, 0.64], "O99": [4.85, 11.12, 4.18], "O102": [9.62, 10.41, 9.34], "O103": [11.32, 4.5, 8.56], "O104": [2.61, 4.43, 9.3], "O105": [1.76, 11.77, 4.45], "Au106": [11.82, 7.81, 4.9]}}, {"charge": "+2", "unpaired_electrons": 1, "carriers": "on or beside the defect", "formation_energy_in_r2scan_ev": -0.03, "correction_included_in_hse06_ev": 0.65, "bonds_of_the_added_Au": "O at 1.98, O at 2.03, O at 2.19, La at 2.98 Å", "atoms_with_most_spin": [{"atom": "O65", "spin": 0.42, "from_the_added_atom_angstrom": 2.2, "bonds": "Au at 2.19, La at 2.48, La at 2.52, La at 2.54, La at 2.68 Å"}, {"atom": "Au106", "spin": 0.34}], "unpaired_electrons_tried_in_either_method": [1], "starts": {"HSE06": 2, "r²SCAN": 21}, "largest_force_ev_per_angstrom": 0.007, "relaxed_positions_of_atoms_that_moved_over_0.15_angstrom": {"La1": [8.88, 5.47, 1.07], "La2": [9.51, 12.18, 7.84], "La3": [7.58, 2.3, 2.52], "La4": [2.47, 3.48, 7.14], "La5": [11.91, 8.44, 1.82], "La7": [7.71, 2.18, 11.01], "La8": [10.49, 0.71, 5.04], "La9": [6.09, 7.67, 11.17], "La10": [8.06, 8.72, 8.37], "La11": [1.75, 0.16, 9.8], "La12": [5.85, 9.02, 4.9], "La13": [4.62, 3.35, 4.21], "La14": [8.82, 5.07, 9.01], "La15": [11.94, 6.81, 7.82], "La16": [9.22, 9.61, 5.05], "La18": [1.74, 1.24, 3.17], "La19": [6.84, 2.64, 7.47], "La20": [8.09, 5.91, 4.84], "La21": [7.41, 12.54, 4.84], "La22": [10.23, 7.46, 11.11], "La29": [4.48, 4.31, 10.76], "La30": [5.98, 11.86, 1.93], "La32": [3.61, 8.83, 8.27], "La33": [8.1, 11.05, 11.23], "La34": [2.79, 6.88, 4.88], "La36": [8.11, 8.92, 1.71], "La37": [11.06, 2.35, 8.13], "La38": [-0.31, 4.18, 4.27], "La39": [3.25, 0.09, 6.21], "La42": [5.53, 5.87, 7.75], "O43": [1.49, 5.19, 5.98], "O47": [8.17, 8.69, 11.14], "O48": [9.87, 7.51, 1.15], "O49": [8.15, 11.16, 1.1], "O50": [2.79, 2.08, 5.09], "O51": [7.09, 7.54, 3.42], "O52": [9.46, 4.79, 3.33], "O53": [9.83, 7.19, 8.71], "O55": [0.24, 11.67, 8.18], "O56": [11.27, 2.7, 5.74], "O58": [7.49, 10.4, 3.78], "O59": [7.58, 4.79, 6.85], "O62": [9.83, 5.06, 11.17], "O63": [6.41, 3.77, 9.39], "O64": [3.15, -0.4, 2.17], "O66": [4.26, 6.95, 9.64], "O68": [1.29, 8.79, 4.06], "O69": [4.55, 7.53, 6.41], "O70": [7.72, 8.04, 6.12], "O71": [13.95, 14.47, 7.32], "O72": [5.41, 10.3, 0.21], "O73": [5.88, 9.6, 9.08], "O74": [6.55, 4.42, 3.14], "O75": [5.92, 1.37, 3.99], "O76": [7.2, 0.1, 10.07], "O78": [6.3, 0.88, 1.03], "O79": [5.84, 2.9, 12.07], "O80": [8.6, 1.06, 6.63], "O83": [5.4, 0.65, 7.21], "O84": [7.1, 6.68, 9.23], "O85": [1.61, 8.29, 7.02], "O88": [8.63, 0.56, 3.73], "O90": [10.36, 6.6, 5.54], "O92": [4.75, 3.93, 6.62], "O95": [8.9, 2.55, 9.0], "O97": [7.83, 10.9, 6.81], "O98": [8.91, 3.07, 0.63], "O99": [4.81, 11.15, 4.15], "O102": [9.63, 10.37, 9.32], "O103": [11.41, 4.51, 8.49], "O104": [2.65, 4.37, 9.27], "O105": [1.78, 11.82, 4.43], "Au106": [11.65, 7.9, 4.81]}}, {"charge": "+1", "unpaired_electrons": 0, "carriers": "on or beside the defect", "lowest_of_the_charges_tried_at_fermi_levels": "above 1.28 eV and below 2.46 eV", "formation_energy_in_r2scan_ev": 0.2, "correction_included_in_hse06_ev": 0.27, "bonds_of_the_added_Au": "O at 2.00, O at 2.05, La at 2.90, La at 3.08 Å", "other_minima": [{"uncorrected_energy_over_this_in_hse06_ev": 0.06, "unpaired_electrons": 0}], "unpaired_electrons_tried_in_either_method": [0, 2], "starts": {"HSE06": 2, "r²SCAN": 23}, "largest_force_ev_per_angstrom": 0.046, "relaxed_positions_of_atoms_that_moved_over_0.15_angstrom": {"La2": [9.5, 12.27, 7.84], "La3": [7.55, 2.25, 2.46], "La4": [2.48, 3.5, 7.12], "La7": [7.75, 2.26, 10.98], "La8": [10.49, 0.77, 5.01], "La9": [6.11, 7.73, 11.13], "La10": [8.09, 8.77, 8.36], "La11": [1.74, 0.19, 9.8], "La12": [5.8, 9.03, 4.89], "La13": [4.66, 3.36, 4.2], "La14": [8.82, 5.12, 8.98], "La15": [11.95, 6.85, 7.84], "La16": [9.19, 9.72, 5.03], "La19": [6.83, 2.68, 7.46], "La20": [8.15, 5.99, 4.87], "La21": [7.39, 12.59, 4.83], "La27": [1.01, 10.41, 6.25], "La29": [4.47, 4.33, 10.75], "La30": [5.96, 11.84, 1.93], "La31": [2.84, 10.18, 2.95], "La32": [3.6, 8.85, 8.29], "La33": [8.1, 11.09, 11.22], "La34": [2.7, 6.89, 4.8], "La36": [8.08, 8.94, 1.72], "La37": [11.08, 2.4, 8.08], "La38": [-0.24, 4.32, 4.23], "La39": [3.22, 0.1, 6.22], "La42": [5.5, 5.91, 7.74], "O43": [1.49, 5.22, 5.99], "O47": [8.2, 8.72, 11.1], "O48": [9.83, 7.5, 1.17], "O49": [8.15, 11.17, 1.08], "O50": [2.81, 2.11, 5.08], "O51": [7.06, 7.56, 3.42], "O52": [9.5, 4.96, 3.31], "O53": [9.84, 7.23, 8.76], "O55": [0.23, 11.71, 8.18], "O56": [11.31, 2.76, 5.69], "O58": [7.42, 10.44, 3.74], "O59": [7.56, 4.83, 6.83], "O62": [9.73, 5.04, 11.16], "O63": [6.44, 3.83, 9.39], "O64": [3.11, -0.41, 2.19], "O66": [4.27, 6.97, 9.69], "O68": [1.21, 8.85, 4.15], "O69": [4.52, 7.55, 6.4], "O70": [7.75, 8.12, 6.09], "O71": [13.94, 14.51, 7.32], "O72": [5.38, 10.3, 0.2], "O73": [5.91, 9.63, 9.09], "O74": [6.58, 4.39, 3.04], "O75": [5.9, 1.35, 3.96], "O76": [7.19, 0.18, 10.07], "O78": [6.27, 0.84, 1.01], "O79": [5.85, 2.91, 12.05], "O80": [8.57, 1.14, 6.59], "O83": [5.38, 0.69, 7.2], "O84": [7.1, 6.74, 9.17], "O85": [1.61, 8.36, 7.14], "O88": [8.63, 0.56, 3.71], "O90": [10.36, 6.54, 5.67], "O91": [10.6, 11.41, 5.78], "O92": [4.77, 3.93, 6.62], "O95": [8.91, 2.57, 8.96], "O97": [7.81, 10.99, 6.82], "O98": [8.91, 3.07, 0.63], "O99": [4.75, 11.15, 4.17], "O100": [2.14, 9.37, 0.91], "O102": [9.62, 10.45, 9.29], "O103": [11.4, 4.54, 8.5], "O104": [2.66, 4.4, 9.23], "O105": [1.74, 11.87, 4.46], "Au106": [11.53, 8.01, 5.0]}}, {"charge": "0", "unpaired_electrons": 1, "carriers": "on or beside the defect", "formation_energy_in_r2scan_ev": 2.91, "bonds_of_the_added_Au": "O at 2.19, La at 2.85, La at 3.02, La at 3.21, La at 3.29 Å", "atoms_with_most_spin": [{"atom": "Au106", "spin": 0.42}, {"atom": "O90", "spin": 0.26, "from_the_added_atom_angstrom": 2.2, "bonds": "Au at 2.19, La at 2.39, La at 2.41, La at 2.65 Å"}, {"atom": "O68", "spin": 0.1, "from_the_added_atom_angstrom": 2.9, "bonds": "La at 2.28, La at 2.40, La at 2.48, La at 2.69 Å"}], "other_minima": [{"uncorrected_energy_over_this_in_hse06_ev": 0.23, "unpaired_electrons": 1}], "unpaired_electrons_tried_in_either_method": [1], "starts": {"HSE06": 2, "r²SCAN": 21}, "largest_force_ev_per_angstrom": 0.027, "relaxed_positions_of_atoms_that_moved_over_0.15_angstrom": {"La2": [9.49, 12.29, 7.81], "La3": [7.51, 2.28, 2.46], "La4": [2.47, 3.5, 7.16], "La7": [7.78, 2.3, 10.99], "La8": [10.45, 0.75, 4.99], "La9": [6.14, 7.75, 11.13], "La10": [8.11, 8.75, 8.35], "La11": [1.74, 0.1, 9.78], "La12": [5.81, 9.02, 4.91], "La13": [4.62, 3.41, 4.23], "La14": [8.82, 5.14, 8.89], "La15": [11.97, 6.79, 7.86], "La16": [9.16, 9.8, 4.99], "La17": [0.88, 4.04, 10.59], "La19": [6.79, 2.66, 7.5], "La20": [8.13, 5.93, 4.91], "La21": [7.32, 12.6, 4.81], "La27": [0.99, 10.31, 6.09], "La29": [4.56, 4.36, 10.86], "La30": [5.98, 11.85, 1.9], "La32": [3.58, 8.85, 8.29], "La33": [8.1, 11.09, 11.18], "La36": [8.07, 8.94, 1.71], "La37": [11.12, 2.37, 8.13], "La38": [-0.25, 4.22, 4.31], "La39": [3.19, 0.1, 6.23], "La42": [5.41, 5.87, 7.79], "O43": [1.51, 5.22, 6.01], "O47": [8.23, 8.7, 11.11], "O48": [9.83, 7.5, 1.22], "O49": [8.15, 11.17, 1.04], "O50": [2.77, 2.13, 5.09], "O51": [7.08, 7.57, 3.43], "O52": [9.51, 4.95, 3.34], "O53": [9.86, 7.24, 8.82], "O55": [0.22, 11.71, 8.15], "O56": [11.33, 2.66, 5.75], "O57": [4.04, 5.82, 12.6], "O58": [7.37, 10.45, 3.68], "O59": [7.42, 4.81, 6.85], "O62": [9.62, 5.04, 11.15], "O63": [6.46, 3.8, 9.45], "O66": [4.26, 7.02, 9.76], "O69": [4.54, 7.55, 6.44], "O70": [7.79, 8.13, 6.09], "O71": [13.99, 14.49, 7.37], "O72": [5.37, 10.28, 0.23], "O73": [5.95, 9.65, 9.14], "O74": [6.57, 4.42, 3.12], "O75": [5.86, 1.39, 3.95], "O76": [7.2, 0.22, 10.04], "O78": [6.27, 0.84, 1.0], "O79": [5.9, 2.91, 12.13], "O80": [8.5, 1.12, 6.57], "O82": [12.39, 6.99, 10.1], "O83": [5.35, 0.69, 7.2], "O84": [7.08, 6.72, 9.14], "O85": [1.63, 8.29, 7.05], "O88": [8.58, 0.57, 3.67], "O90": [10.24, 5.87, 6.08], "O91": [10.6, 11.43, 5.75], "O92": [4.74, 3.88, 6.65], "O95": [8.95, 2.58, 8.94], "O97": [7.77, 11.0, 6.8], "O99": [4.79, 11.2, 4.19], "O101": [10.11, 9.77, 2.86], "O102": [9.59, 10.47, 9.26], "O103": [11.65, 4.47, 8.55], "O104": [2.83, 4.4, 9.26], "O105": [1.76, 11.88, 4.43], "Au106": [11.05, 7.67, 5.13]}}, {"charge": "−1", "unpaired_electrons": 0, "carriers": "on or beside the defect", "lowest_of_the_charges_tried_at_fermi_levels": "above 2.46 eV", "formation_energy_in_r2scan_ev": 3.65, "correction_included_in_hse06_ev": -0.2, "bonds_of_the_added_Au": "La at 2.98, La at 3.00, La at 3.18, La at 3.20, La at 3.21 Å", "unpaired_electrons_tried_in_either_method": [0], "starts": {"HSE06": 1, "r²SCAN": 23}, "largest_force_ev_per_angstrom": 0.012, "relaxed_positions_of_atoms_that_moved_over_0.15_angstrom": {"La1": [8.62, 5.45, 0.87], "La2": [9.45, 12.25, 7.76], "La3": [7.8, 2.07, 2.59], "La4": [2.52, 3.46, 7.14], "La5": [11.39, 7.54, 2.44], "La6": [4.68, 2.04, 0.46], "La7": [7.85, 2.34, 10.86], "La8": [10.29, 0.79, 4.88], "La9": [6.03, 7.71, 10.96], "La10": [8.12, 8.75, 8.32], "La11": [2.23, 1.13, 10.23], "La12": [5.67, 8.95, 4.89], "La13": [4.71, 3.27, 4.23], "La14": [8.99, 5.11, 8.75], "La15": [12.2, 7.08, 8.11], "La16": [9.15, 9.57, 5.0], "La17": [0.41, 4.16, 10.7], "La18": [1.85, 1.02, 3.25], "La19": [6.84, 2.65, 7.41], "La20": [7.95, 5.77, 4.57], "La21": [7.3, 12.43, 4.81], "La22": [10.14, 7.63, 11.06], "La23": [2.19, 4.47, 1.62], "La24": [5.4, -0.92, 9.03], "La25": [12.06, 10.87, 10.06], "La26": [5.21, 6.44, 2.03], "La27": [0.94, 10.47, 6.25], "La28": [3.78, 10.84, 11.61], "La30": [6.0, 11.7, 1.97], "La31": [2.68, 10.05, 3.04], "La32": [3.6, 8.78, 8.36], "La33": [8.4, 11.13, 11.23], "La34": [2.59, 6.76, 4.74], "La35": [10.86, 11.1, 1.38], "La36": [7.9, 8.89, 1.68], "La37": [11.26, 2.24, 8.15], "La38": [-0.52, 3.76, 4.03], "La39": [3.24, 0.0, 6.34], "La40": [1.85, 7.96, -0.42], "La41": [11.28, 1.22, 12.94], "La42": [5.69, 6.02, 7.51], "O43": [1.82, 5.54, 6.53], "O44": [2.8, 9.13, 10.6], "O45": [12.34, 3.23, 2.32], "O46": [11.5, 0.41, 2.69], "O47": [8.11, 8.75, 10.85], "O48": [9.62, 7.56, 0.89], "O49": [8.59, 10.88, 0.92], "O50": [2.9, 2.03, 5.14], "O51": [6.89, 7.44, 3.37], "O52": [9.51, 2.77, 3.85], "O53": [9.96, 7.28, 8.68], "O54": [2.89, 3.34, -0.43], "O55": [0.0, 12.0, 7.97], "O56": [11.56, 2.58, 5.86], "O57": [3.85, 5.81, 12.49], "O58": [7.35, 10.25, 3.69], "O59": [7.71, 4.72, 6.69], "O60": [11.83, 2.31, 10.8], "O61": [3.76, 10.95, 7.4], "O62": [9.69, 5.02, 11.04], "O63": [6.43, 3.73, 9.36], "O64": [3.17, -0.6, 2.17], "O65": [0.98, 5.55, 3.39], "O66": [4.42, 6.6, 9.43], "O67": [11.45, 9.91, -0.61], "O68": [1.58, 8.85, 4.71], "O70": [7.41, 7.8, 6.15], "O71": [14.11, 14.39, 7.44], "O72": [5.51, 10.12, 0.35], "O74": [6.71, 4.4, 3.1], "O75": [5.94, 1.32, 3.95], "O76": [7.32, 0.21, 10.08], "O77": [0.83, 5.33, 12.78], "O78": [6.41, 0.56, 1.03], "O79": [6.06, 3.15, 12.15], "O80": [8.44, 1.01, 6.53], "O81": [4.2, -0.07, 10.95], "O82": [12.46, 6.89, 10.32], "O83": [5.4, 0.65, 7.24], "O84": [7.24, 6.71, 9.09], "O85": [1.21, 8.95, 8.02], "O86": [6.85, 7.01, 0.4], "O87": [3.49, 2.51, 2.34], "O88": [8.49, 0.11, 3.72], "O89": [10.1, -0.68, 12.37], "O90": [9.7, 5.7, 3.0], "O91": [10.51, 11.24, 5.7], "O92": [4.81, 3.95, 6.59], "O93": [1.32, -0.62, 11.69], "O94": [3.75, 5.22, 3.32], "O95": [9.0, 2.56, 8.85], "O96": [4.1, 8.18, 3.31], "O97": [7.69, 10.81, 6.81], "O98": [8.99, 3.03, 0.58], "O99": [4.8, 11.15, 4.18], "O100": [1.18, 9.0, 1.59], "O101": [10.01, 9.38, 2.97], "O102": [9.74, 10.45, 9.22], "O103": [11.43, 4.59, 8.54], "O104": [2.61, 3.64, 9.43], "O105": [1.82, 11.83, 4.45], "Au106": [10.7, 7.05, 5.54]}}]}